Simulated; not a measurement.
{"formula": "C28H20Br2HgN8O2", "space_group": "P-1", "property": "point defect", "of": {"defect": "F on O's site"}, "method": {"name": "DD-RSH-CAM supercell at one k-point, with the atoms held where r²SCAN+rVV10 left them after a search in PBEsol, and corrected for its size", "program": "VASP 6.6.1, with our DFT code for the band gap and the permittivities, and pydefect 0.10.1 for the correction", "known_error": "Seventeen donors' levels were 0.19 eV from measured ones on average, but the six deeper than 0.1 eV were 0.4 off and the worst 1.7."}, "notes": ["Charges from +1 to −1 were calculated, in a supercell of 183 atoms whose images lie 11.4 Å apart. There, at one mean-value k-point, away from Γ, VASP relaxed ten defect structures with PBEsol, and then, with r²SCAN+rVV10, the best at each charge that the defect held. A relaxation stops, often at its first step in the second functional, once it is predicted to gain under 4 meV more in the first or 8 meV in the second, and that gain is counted. One that runs out of steps may have up to 50 meV left. The size correction (after Kumagai and Oba) uses a static permittivity of 3.6 to 5.6 by axis.", "VASP then ran DD-RSH-CAM on three of the defect's structures and on the perfect cell, with the atoms held. Those are the states that were stable in r²SCAN or might become so, and the hybrid hasn't tested any other charge. The valence-band top is the perfect cell's highest level, moved by r²SCAN's step from its k-point to the true top, and the gap of 3.6 eV is DD-RSH-CAM's by our DFT code. These values leave out spin–orbit coupling, which hardly changes the ground state's gap. DD-RSH-CAM's share of exact exchange falls from 100% at short range to 29% at long range, which is the inverse of the crystal's electronic permittivity, and is half way between at 0.4 Å.", "Only the nearest neighbours are listed, so longer bonds may be left out.", "In our tests on nine oxides of Zn, Cd or main-group metals, DD-RSH-CAM's gap was always wider than the measured one, by 0.7 eV on average. So this gap may be too wide, and levels may lie nearer one edge or both than is given.", "The remaining notes are on the crystal's structure and ground state.", "The gap in r²SCAN+rVV10 is typically 20 to 30% too narrow, by our tests."], "caution": "Some of these results are doubtful; see the notes after them.", "structure": {"cell": {"a": 3.8, "b": 12.009, "c": 14.173, "alpha": 99.27, "beta": 90.89, "gamma": 90.61}, "sites": [["Hg", "1a", 0, 0, 0], ["C", "2i", -0.0024, 0.8959, 0.6616], ["C", "2i", 0.0158, 0.5637, 0.8015], ["C", "2i", 0.0369, 0.4776, 0.7216], ["C", "2i", 0.0421, 0.3037, 0.5709], ["C", "2i", 0.0741, 0.0953, 0.2415], ["C", "2i", 0.1016, 0.6321, 0.2733], ["C", "2i", 0.1281, 0.2075, 0.4042], ["C", "2i", 0.1332, 0.458, 0.1156], ["C", "2i", 0.1922, 0.4943, 0.6354], ["C", "2i", 0.1998, 0.4078, 0.5597], ["C", "2i", 0.1856, 0.0793, 0.7841], ["C", "2i", 0.2459, 0.6524, 0.1865], ["C", "2i", 0.2612, 0.5671, 0.1095], ["C", "2i", 0.2711, 0.0676, 0.6877], ["O", "2i", 0.3143, 0.2773, 0.3738], ["N", "2i", 0.0174, 0.2131, 0.4955], ["N", "2i", 0.0203, 0.9971, 0.8191], ["N", "2i", 0.1011, 0.717, 0.3494], ["N", "2i", 0.177, 0.9758, 0.6264], ["H", "2i", 0.1246, 0.8547, 0.4912], ["H", "2i", 0.1226, 0.6467, 0.7965], ["H", "2i", 0.1495, 0.3911, 0.0546], ["H", "2i", 0.2079, 0.1627, 0.2131], ["H", "2i", 0.2536, 0.1546, 0.8344], ["H", "2i", 0.3055, 0.5762, 0.63], ["H", "2i", 0.3144, 0.4175, 0.4924], ["H", "2i", 0.3432, 0.7363, 0.1818], ["H", "2i", 0.3736, 0.5843, 0.0435], ["H", "2i", 0.4214, 0.1331, 0.661], ["Br", "2i", 0.5657, 0.1709, 0.0259]], "relaxed_in": "r²SCAN+rVV10", "starting_structure": "a measured one from the Crystallography Open Database"}, "values": {"host_band_gap_eV": 3.61, "stable_charges": [1, 0], "further_charges_may_be_stable": true, "transition_levels": [{"charges": "+1/0", "above_valence_band_eV": 1.42, "below_conduction_band_eV": 2.2}]}, "ground_state": {"method": "r²SCAN+rVV10", "program": "our DFT code", "energy_above_hull_meV_per_atom": 231, "magnetic_order": "none"}, "notes_on_the_results": {"notes": ["A charge of −1 isn't counted, since its last carriers may belong to the host, and stay near the defect only in so small a cell. But it may be a real state of the defect.", "As the Fermi level rises through the gap, the defect's charge seems to go from +1 to 0, then −1. (+1/0) lies 1.42 eV above the valence-band top and 2.20 eV below the conduction-band bottom. (0/−1) isn't settled, and came out 3.43 eV above the valence-band top and 0.19 eV below the conduction-band bottom.", "Counting from the valence-band top, the study from r²SCAN+rVV10's energies, in HSE06's gap of 2.5 eV, has (+1/0) at 0.85 eV. That puts (+1/0) 1.65 eV below HSE06's conduction-band bottom.", "At a charge of +1, it has 1 C at 1.32 Å, where O had 1 C at 1.23 Å, and lies 0.4 Å off the site. At a charge of 0, with one unpaired electron and 46% of the atoms' spin on two C and one N, it has 1 C at 1.34 Å, where O had 1 C at 1.23 Å. At a charge of −1, it has 1 C at 1.36 Å, where O had 1 C at 1.23 Å.", "At a charge of −1, DD-RSH-CAM leaves a force of 1.8 eV/Å, net of any in the perfect cell, on an atom, so that state might gain up to some tenths of an eV by relaxing.", "At a charge of −1 the extra electrons spread widely from each of the search's usual starting structures that settled in PBEsol, whose conduction band lies too low. So three distorted starting structures were relaxed again at a k-point where that band lies 0.09 eV higher. None gave a settled structure with those electrons localised in the gap. A DX centre isn't ruled out.", "The remaining notes are on the crystal's structure and ground state.", "The crystal's relaxation moved far from the starting structure.", "Its volume ends 7% smaller than in the measured structure from which it began. The calculation leaves out thermal and zero-point expansion."]}, "run_times": {"this_property": ["Our DFT code, r²SCAN DFPT permittivity and Born charges with their ground state (61 atoms, 24 k-points, further k-points of its own for the field's response): 2.5 min on 16 vCPUs (Intel Xeon).", "Our DFT code, RPA@r²SCAN dielectric matrix at one q-point with its ground state (61 atoms, 2 k-points, 2,662 empty bands, 100 eV screening cutoff): 7.9 min on 16 vCPUs (Intel Xeon).", "Our DFT code, DD-RSH-CAM single point (61 atoms, 20 k-points): 7.4 min on 32 vCPUs (Intel Xeon).", "Our DFT code, DD-RSH-CAM's screened stand-in single point with band energies (61 atoms, 20 k-points, bands at 2 k-points): 7.9 min on 32 vCPUs (Intel Xeon).", "Our DFT code, r²SCAN single point, 2 runs (61 atoms): 10 s (16 k-points) and 21 s (72 k-points) on 16 vCPUs.", "Our DFT code, r²SCAN single point with band energies, 3 runs (61 atoms): from 17 s (16 k-points, bands at 30 k-points) to 30 s (16 k-points, bands at 71 k-points) on 16 vCPUs, summing to 73 s.", "Our DFT code, HSE06 single point with band energies (61 atoms, 20 k-points, bands at 2 k-points): 9.7 min on 32 vCPUs (Intel Xeon).", "Our DFT code, r²SCAN DFPT Γ-point phonons, permittivity and Born charges with their ground state (61 atoms, 24 k-points, further k-points of its own for the field's response): 3.3 min on 16 vCPUs (AMD EPYC).", "Our DFT code, r²SCAN DFPT Γ-point phonons with their ground state (61 atoms, 108 k-points): 51 min on 16 vCPUs (Intel Xeon).", "pydefect, finite-size charge corrections, 11 runs: 2 to 4 s each on 4 vCPUs, summing to 32 s.", "Its runs, timed or not, include those on the perfect crystal, and the semilocal search for the defect's structures."]}}